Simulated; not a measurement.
{"formula": "InAlO3", "space_group": "Pnma", "property": "orbital make-up of the electronic states", "method": {"name": "r²SCAN, with Löwdin's projections of the states", "program": "our DFT code", "known_error": "In our tests on 61 crystals, our DFT code and VASP agreed within 0.05 eV on a centre and 1 point on a share nine times in ten, but another choice of orbitals often changes a share by 10 to 60% of itself, and typically moves a centre by 0.1 eV, or by 0.3 for an early metal's d and 0.7 for a metal's p."}, "notes": ["Our DFT code projects the states on free atoms' orbitals, made orthogonal by Löwdin's method, and our own script averages over energy, so counts and shares are approximate.", "A shell's centre is the mean energy of the middle 80% of its filled states, over all its element's atoms, and its marks are the means around their 10% and 90% points. Its count includes its share of the bonds, so a formally empty shell has one too.", "What a shell has below the lowest energy that is counted, as in the 2s bands of N, O and F, is left out, so its count can be short.", "Energies are from the valence-band top, and states are counted down to −12 eV, or −17 for In 5s. A shell may have gaps between its marks, so its centre is a mean and needn't be a level. Weight in a distant band can pull a mark far out, and the centre too.", "The shares of the highest filled and the lowest empty state are means over any states that are degenerate with them. Those within 0.3 eV can differ, since a flatter band nearby can outweigh that state.", "The rest of the states lies in shells that aren't named, such as most elements' outer s, or in no orbital, as between the atoms.", "These states are calculated without spin–orbit coupling, which would split In 5p.", "The remaining notes are on the crystal's structure and ground state.", "The gap in r²SCAN is typically 20 to 30% too narrow, by our tests."], "caution": "The crystal's structure or ground state is in some doubt; see the notes after the results.", "values": {"filled_shells": {"In 5s": {"electrons_per_atom": 0.5, "centre_eV": -4.75, "lower_mark_eV": -5.8, "upper_mark_eV": -2.2}, "In 5p": {"electrons_per_atom": 0.7, "centre_eV": -3.04, "lower_mark_eV": -5.0, "upper_mark_eV": -1.1}, "Al 3p": {"electrons_per_atom": 0.7, "centre_eV": -3.75, "lower_mark_eV": -5.5, "upper_mark_eV": -1.7}, "O 2p": {"electrons_per_atom": 5.0, "centre_eV": -2.21, "lower_mark_eV": -5.2, "upper_mark_eV": -0.4}}, "shares_within_0.3_eV_of_the_valence_band_top_percent": {"O 2p": 96, "the rest": 3}, "shares_within_0.3_eV_of_the_conduction_band_bottom_percent": {"In 5s": 48, "O 2p": 16, "In 5p": 3, "Al 3p": 1, "the rest": 32}, "shares_of_the_highest_filled_state_percent": {"O 2p": 97, "the rest": 3}, "shares_of_the_lowest_empty_state_percent": {"In 5s": 51, "O 2p": 13, "the rest": 36}}, "structure": {"cell": {"a": 5.243, "b": 7.387, "c": 5.054}, "sites": [["In", "4c", 0.0562, 0.25, 0.4817], ["Al", "4a", 0, 0, 0], ["O", "4c", 0.4557, 0.25, 0.6113], ["O", "8d", 0.2006, 0.5587, 0.6973]], "relaxed_in": "r²SCAN", "starting_structure": "a calculated one from the Open Quantum Materials Database"}, "ground_state": {"method": "r²SCAN", "program": "our DFT code", "energy_above_hull_meV_per_atom": 47, "magnetic_order": "none"}, "notes_on_the_results": {"notes": ["The remaining notes are on the crystal's structure and ground state.", "Another structure of this formula, one from the Materials Project in space group P6_3/mmc, lies 15 meV per atom below the crystal."]}, "run_times": {"this_property": ["Our DFT code, r²SCAN single point with density of states (20 atoms, 100 k-points, 968-point k-mesh for the density of states): 18 s on 16 vCPUs (AMD EPYC)."]}}